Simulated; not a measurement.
{"formula": "SnV3O8", "space_group": "P1", "property": "spontaneous polarisation and its reversal", "method": {"name": "r²SCAN+U (U = 1 eV on V), with a search for a non-polar structure from which the Berry phase could be followed, at 0 K", "program": "The DFT code, with our own scripts for that search", "known_error": "The error of these figures isn't known, since our tests against measurement counted no such run."}, "notes": ["The values leave out spin–orbit coupling.", "The remaining notes are on the crystal's structure and ground state.", "r²SCAN+U can choose the wrong magnetic order, or give one to a crystal that really has none.", "A U can give moments to a compound with one d electron that really has none, as it does the metal SrVO₃, and VO₂, whose ions really pair.", "With a U, an order of the d orbitals can distort a crystal far more than it really does."], "caution": "The crystal's structure or ground state is in some doubt; see the notes after the results.", "values": {"spontaneous_polarisation_μC_per_cm2": null, "switching_barrier_upper_bound_meV_per_atom": null, "polar_well_depth_upper_bound_meV_per_atom": null, "ideal_switching_field_upper_bound_MV_per_cm": null}, "structure": {"cell": {"a": 4.539, "b": 4.972, "c": 5.483, "alpha": 90.22, "beta": 90.04, "gamma": 90.85}, "sites": [["Sn", "1a", 0, 0, 0], ["V", "1a", 0.0062, 0.4904, 0.6553], ["V", "1a", 0.5017, 0.9858, 0.4983], ["V", "1a", 0.5078, 0.4944, 0.1701], ["O", "1a", 0.2358, 0.837, 0.7012], ["O", "1a", 0.2394, 0.3549, 0.9584], ["O", "1a", 0.2688, 0.3345, 0.4665], ["O", "1a", 0.2948, 0.8274, 0.221], ["O", "1a", 0.7221, 0.1822, 0.234], ["O", "1a", 0.7328, 0.6705, 0.454], ["O", "1a", 0.7736, 0.1721, 0.709], ["O", "1a", 0.7741, 0.6469, 0.9473]], "relaxed_in": "r²SCAN+U (U = 1 eV on V)", "starting_structure": "a calculated one from the Alexandria database"}, "ground_state": {"method": "r²SCAN+U", "program": "dft", "energy_above_hull_meV_per_atom": 32, "magnetic_order": "ferromagnetic"}, "notes_on_the_results": {"notes": ["No polarisation or barrier is given. The reference is a non-polar structure halfway to the reversed crystal, but a point on the way to it came out with no gap, or one under 0.15 eV, which in a magnet may be a failing of the calculation. Routes that move the atoms far, as a large turn of a group does, or that shear the cell much, as sliding layers do, aren't tried.", "Relaxed with its symmetry held, the reference has space group P2/m, and came out 279 meV per atom above the crystal.", "With its own axes and origin, it has a = 4.95 Å, b = 5.266 Å, c = 4.979 Å and beta = 91.42°, with Sn at 1a (0, 0, 0), V at 1e (0.5, 0.5, 0), V at 1f (0, 0.5, 0.5), V at 1g (0.5, 0, 0.5), O at 2m (0.2393, 0, 0.7117), O at 2n (0.2444, 0.5, 0.7526) and O at 4o (0.2602, 0.2567, 0.2412).", "The calculations for this reference didn't settle, so no depth is given for the polar well.", "Of three possible references that were found, DFT was given only the one that a learned potential, PET-OMat, chose after relaxing each itself. No value here is the potential's.", "With a U this crystal's electrons have several states, which weren't searched again in the reference. That could therefore lie lower, so its energy, the well's depth and the field aren't given as values.", "The remaining notes are on the crystal's structure and ground state.", "The crystal's relaxation began in space group P2 with 12 atoms in the primitive cell, and didn't keep that symmetry."]}, "run_times": {"this_property": ["The learned potential PET-OMat, screening of polarisation-switching paths (12 atoms, 3 paths): 16 s on 4 vCPUs (AMD EPYC).", "r²SCAN+U relaxation, with its SCF unconverged (12 atoms, 144 k-points, spin-polarised, 1 step): 57 s on 16 vCPUs (AMD EPYC).", "r²SCAN+U relaxation, 2 runs (12 atoms, spin-polarised): 53 s (150 k-points, 2 steps) and 15 min (144 k-points, 17 steps) on 16 vCPUs (Intel Xeon).", "r²SCAN+U single point (12 atoms, 300 k-points, spin-polarised): 24 s on 16 vCPUs (AMD EPYC).", "r²SCAN+U single point with band energies, 4 runs (12 atoms, 300 k-points, spin-polarised): from 24 s (bands at 74 k-points) to 86 s (bands at 484 k-points) on 16 vCPUs, summing to 3.6 min.", "r²SCAN+U single point with Berry-phase polarisation, 12 runs (12 atoms, 294 k-points, spin-polarised): 35 s to 3.9 min each on 16 vCPUs, summing to 24 min.", "r²SCAN+U single point with Berry-phase polarisation, with its SCF unconverged, 2 runs (12 atoms, 294 k-points, spin-polarised): 5.7 to 7.4 min each on 16 vCPUs (Intel Xeon).", "Together these used 15 vCPU-hours."]}}